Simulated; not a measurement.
{"formula": "La7Ni16", "space_group": "I-42m", "property": "Bader charges", "method": {"name": "r²SCAN, with Bader's analysis of the density", "program": "our DFT code", "known_error": "In our tests on over 100 crystals, our DFT code's and VASP's mean charges of an element differed by 0.01 e in the median, and by about 0.3 e at most, in perchlorates, where our DFT code's match a calculation with all the electrons."}, "notes": ["Sites are numbered by element in the order of the structure's list, and are given only where an element's atoms differ by 0.05 e or more.", "A Bader charge is not an oxidation state: in a salt it's usually smaller, and in an alloy it also counts how the atoms share the space.", "Our own script averages the atoms' charges, and gives any maximum of the density on a bond between two like atoms of a non-metal or metalloid to those atoms.", "Electrons between the atoms, as in an electride, count as an atom's unless the density has a maximum there."], "values": {"mean_charges_e": {"La": 1.22, "Ni": -0.53}, "charges_of_unlike_sites_e": {"Ni1": -0.48, "Ni2": -0.55, "Ni3": -0.55}, "mean_basin_volumes_Å3": {"La": 20.3, "Ni": 14.9}}, "structure": {"cell": {"a": 7.272, "c": 14.36}, "sites": [["La", "2a", 0, 0, 0], ["La", "4d", 0, 0.5, 0.25], ["La", "8i", 0.1963, 0.1963, 0.3971], ["Ni", "8i", 0.1182, 0.1182, 0.1852], ["Ni", "8i", 0.1383, 0.1383, 0.6985], ["Ni", "16j", 0.1177, 0.3684, 0.0655]], "relaxed_in": "r²SCAN", "starting_structure": "a measured one from the Crystallography Open Database"}, "ground_state": {"method": "r²SCAN", "program": "our DFT code", "energy_above_hull_meV_per_atom": 0, "magnetic_order": "none"}, "run_times": {"this_property": ["Our DFT code, r²SCAN single point with Bader charges (23 atoms, 245 k-points): 47 s on 16 vCPUs (AMD EPYC)."]}}